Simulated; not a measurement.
{"formula": "BaMg2N2", "space_group": "I4/mmm", "property": "orbital make-up of the electronic states", "method": {"name": "r²SCAN, with Löwdin's projections of the states", "program": "our DFT code", "known_error": "In our tests on 61 crystals, our DFT code and VASP agreed within 0.05 eV on a centre and 1 point on a share nine times in ten, but another choice of orbitals often changes a share by 10 to 60% of itself, and typically moves a centre by 0.1 eV, or by 0.3 for an early metal's d and 0.7 for a metal's p."}, "notes": ["Our DFT code projects the states on free atoms' orbitals, made orthogonal by Löwdin's method, and our own script averages over energy, so counts and shares are approximate.", "A shell's centre is the mean energy of the middle 80% of its filled states, over all its element's atoms, and its marks are the means around their 10% and 90% points. Its count includes its share of the bonds, so a formally empty shell has one too.", "What a shell has below the lowest energy that is counted, as in the 2s bands of N, O and F, is left out, so its count can be short.", "Energies are from the valence-band top, and states are counted down to −12 eV, or −17 for Ba 5p. A shell may have gaps between its marks, so its centre is a mean and needn't be a level. Weight in a distant band can pull a mark far out, and the centre too.", "The shares of the highest filled and the lowest empty state are means over any states that are degenerate with them. Those within 0.3 eV can differ, since a flatter band nearby can outweigh that state.", "The rest of the states lies in shells that aren't named, such as most elements' outer s, or in no orbital, as between the atoms. Most metals' empty p shells aren't projected on, so their neighbours' counts and shares take in part of that weight.", "The empty d shell of Ba is projected on for the shares, and not for the counts.", "The d shell of Ba is wide enough to take in part of the neighbours' states, so its weight in the filled states can be too high.", "These states are calculated without spin–orbit coupling, which would split Ba 5p.", "The remaining notes are on the crystal's structure and ground state.", "The gap in r²SCAN is typically 20 to 30% too narrow, by our tests."], "caution": "The crystal's structure or ground state is in some doubt; see the notes after the results.", "values": {"filled_shells": {"Ba 5p": {"electrons_per_atom": 6.0, "centre_eV": -13.04, "lower_mark_eV": -13.9, "upper_mark_eV": -12.3}, "N 2p": {"electrons_per_atom": 5.0, "centre_eV": -1.4, "lower_mark_eV": -2.9, "upper_mark_eV": -0.4}}, "shares_within_0.3_eV_of_the_valence_band_top_percent": {"N 2p": 91, "Ba 5d": 5, "the rest": 4}, "shares_within_0.3_eV_of_the_conduction_band_bottom_percent": {"Ba 5d": 96, "N 2p": 1, "the rest": 3}, "shares_of_the_highest_filled_state_percent": {"N 2p": 95, "Ba 5d": 1, "the rest": 3}, "shares_of_the_lowest_empty_state_percent": {"Ba 5d": 97, "the rest": 3}}, "structure": {"cell": {"a": 3.701, "c": 11.538}, "sites": [["Ba", "2a", 0, 0, 0], ["Mg", "4d", 0, 0.5, 0.25], ["N", "4e", 0, 0, 0.3385]], "relaxed_in": "r²SCAN", "starting_structure": "a calculated one from the Alexandria database"}, "ground_state": {"method": "r²SCAN", "program": "our DFT code", "energy_above_hull_meV_per_atom": 59, "magnetic_order": "none"}, "notes_on_the_results": {"notes": ["The highest energy at which Ba 5p holds most of the states is −12.44 eV, with no empty range between that and the next filled states.", "The remaining notes are on the crystal's structure and ground state.", "The crystal's relaxation moved far from the starting structure.", "The crystal's relaxation began in space group C2/m with 5 atoms in the primitive cell, and ended within 0.03 Å of the higher symmetry of space group I4/mmm."]}, "run_times": {"this_property": ["Our DFT code, r²SCAN single point with density of states, 2 runs (5 atoms, 7×7×7 k-mesh, 16×16×16 k-mesh for the density of states): 9 to 13 s each on 16 vCPUs (AMD EPYC).", "Of these, the runs added for the analysis of the shells (methods run: r²SCAN) used 3.5 vCPU-minutes.", "Of these, the runs added for the analysis of the band edges (methods run: r²SCAN) used 2.4 vCPU-minutes.", "A calculation may also rest on runs that weren't added for it."]}}